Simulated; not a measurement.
{"formula": "SnSO4", "space_group": "P-1", "property": "electric field gradients and quadrupole couplings", "method": {"name": "r²SCAN+rVV10", "program": "dft", "known_error": "In our tests on 74 crystals, 83 quadrupole couplings of various elements lay typically 10% from the measured ones, and within 25% four times in five, though small ones can be far off."}, "notes": ["The gradients are for atoms at rest. Vzz is the tensor's principal value of largest size. A coupling is the size of eQVzz/h, for the isotope's tabulated quadrupole moment Q (Stone, IAEA, INDC(NDS)-0833, 2021). A site's number counts its element's sites in the structure's order.", "Spin–orbit coupling is left out, which can move the gradients at and beside Sn. In our tests it moved some heavy elements' by next to nothing, and Bi's in Bi₂Se₃ by over half.", "The remaining notes are on the crystal's structure and ground state.", "A crystal with this formula and space group has been made, but this one began from another, predicted structure, and needn't have the same arrangement of atoms.", "The gap in r²SCAN+rVV10 is typically 20 to 30% too narrow, by our tests."], "caution": "Some of these results are doubtful; see the notes after them.", "structure": {"cell": {"a": 4.742, "b": 5.231, "c": 6.97, "alpha": 89.58, "beta": 83.99, "gamma": 86.05}, "sites": [["Sn", "2i", 0.2412, 0.33, 0.2451], ["S", "2i", 0.2562, 0.1203, 0.7408], ["O", "2i", 0.2041, 0.303, 0.5832], ["O", "2i", 0.1168, 0.2315, 0.9213], ["O", "2i", 0.152, 0.8651, 0.6995], ["O", "2i", 0.4318, 0.9258, 0.2492]], "relaxed_in": "r²SCAN+rVV10", "starting_structure": "a calculated one from the Alexandria database"}, "values": {"sites": {"Sn": {"Vzz_1e21_V_per_m2": -18.4, "asymmetry": 0.06}, "S": {"Vzz_1e21_V_per_m2": 1.38, "asymmetry": 0.87, "isotope": "33S", "quadrupole_coupling_size_MHz": 2.31, "highest_NQR_line_MHz": 1.29}, "O1": {"Vzz_1e21_V_per_m2": 13.9, "asymmetry": 0.13, "Vzz_axis": "towards a neighbouring S", "isotope": "17O", "quadrupole_coupling_size_MHz": 8.63, "highest_NQR_line_MHz": 2.58}, "O2": {"Vzz_1e21_V_per_m2": 13.5, "asymmetry": 0.12, "Vzz_axis": "towards a neighbouring S", "isotope": "17O", "quadrupole_coupling_size_MHz": 8.34, "highest_NQR_line_MHz": 2.5}, "O3": {"Vzz_1e21_V_per_m2": 14.7, "asymmetry": 0.22, "Vzz_axis": "towards a neighbouring S", "isotope": "17O", "quadrupole_coupling_size_MHz": 9.07, "highest_NQR_line_MHz": 2.7}, "O4": {"Vzz_1e21_V_per_m2": 13.6, "asymmetry": 0.26, "Vzz_axis": "towards a neighbouring S", "isotope": "17O", "quadrupole_coupling_size_MHz": 8.41, "highest_NQR_line_MHz": 2.49}}}, "ground_state": {"method": "r²SCAN+rVV10", "program": "dft", "energy_above_hull_meV_per_atom": 63, "magnetic_order": "none"}, "notes_on_the_results": {"notes": ["By Löwdin's projections, O1's p orbital along the axis of Vzz holds 1.43 electrons, and the two across it 1.78 each on average; O3's p orbital along the axis of Vzz holds 1.42 electrons, and the two across it 1.79 each on average; O4's p orbital along the axis of Vzz holds 1.43 electrons, and the two across it 1.78 each on average. These counts move charge from anions to cations, so they compare only between sites with like neighbours, and to about 0.03 electron. In our tests such counts followed large changes of a gradient, but not always those of about 10%.", "Where the asymmetry is near 1, Vzz's sign and axis say little.", "The remaining notes are on the crystal's structure and ground state.", "Another structure of this formula, a measured one (COD 2106908) in space group Pnma, lies 9 meV per atom below the crystal."]}, "run_times": {"this_property": ["r²SCAN+rVV10 single point with electric field gradients (12 atoms, 224 k-points): 9 s on 16 vCPUs (AMD EPYC).", "r²SCAN+rVV10 single point (12 atoms, 224 k-points): 11 s on 16 vCPUs (AMD EPYC).", "Together these used 5.3 vCPU-minutes."]}}